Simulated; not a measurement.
{"formula": "WMoF6", "space_group": "R-3", "property": "band gap and magnetic moments under pressure", "method": {"name": "r²SCAN+U (U = 3 eV on W and 2.7 eV on Mo), from cells of slightly less and more volume with the shape and atoms relaxed, at 0 K", "program": "dft", "known_error": "In our tests of r²SCAN on nine mostly stiff crystals without moments, the gap's dE/d ln V was on average 1.0 eV from the measured one and its dE/dP 7 meV per GPa, though a soft crystal's error per GPa can be many times that, and those tests say nothing of a magnet's slopes."}, "notes": ["The slopes leave out spin–orbit coupling, which can change them.", "The remaining notes are on the crystal's structure and ground state.", "The gap in r²SCAN+U may be too narrow, but a U on Mo or W can also open a gap in a crystal that is really a metal.", "The magnetic orders were compared without spin–orbit coupling, which is strong on W, and can change which is lowest.", "r²SCAN+U can choose the wrong magnetic order, or give one to a crystal that really has none."], "caution": "Some of these results are doubtful; see the notes after them.", "structure": {"cell": {"a": 5.159, "c": 14.804}, "sites": [["W", "3a", 0, 0, 0], ["Mo", "3b", 0, 0, 0.5], ["F", "18f", -0.0006, 0.3571, 0.2493]], "relaxed_in": "r²SCAN+U (U = 3 eV on W and 2.7 eV on Mo)", "starting_structure": "a calculated one from the Alexandria database"}, "values": {"gap_slope_with_pressure_meV_per_GPa": -17.1, "gap_slope_with_log_volume_eV": 0.4, "least_direct_gap_slope_with_log_volume_eV": 0.31, "log_moment_slope_with_log_volume": 0.0, "hydrostatic_bulk_modulus_GPa": 23.6}, "ground_state": {"method": "r²SCAN+U", "program": "dft", "energy_above_hull_meV_per_atom": 0, "band_gap_eV": 3.81, "band_gap_with_spin_orbit_eV": 3.63, "magnetic_order": "ferrimagnetic"}, "notes_on_the_results": {"notes": ["With 2% less and more volume (steps of 0.02 in ln V), and the shape and atoms relaxed, in the same magnetic order, the pressure changes by +0.53 and −0.42 GPa, which is a bulk modulus of 23.6 GPa. Each 1% of volume changes a by 0.59% and c by −0.18%.", "The r²SCAN+U gap changes by −8 meV when squeezed and by +8 meV when stretched, so dE/d ln V is 0.40 eV and dE/dP is −17.1 meV per GPa.", "The least direct gap changes by −7 meV when squeezed and by +6 meV when stretched, so its dE/d ln V is 0.31 eV and its dE/dP is −12.9 meV per GPa.", "The integral of the spin density's size, which is 0.72 μB per atom, changes by 0.00% when squeezed and by −0.01% when stretched, so d ln m/d ln V is 0.00.", "A slope of under 1 eV in the volume is within the method's error, so even its sign is unsure."]}, "run_times": {"this_property": ["r²SCAN+U relaxation in a fixed cell, 5 runs (8 atoms, 7×7×7 k-mesh, spin-polarised): from 8 s (2 steps) to 16 s (4 steps) on 16 vCPUs (AMD EPYC), summing to 58 s.", "r²SCAN+U single point with band energies, 3 runs (8 atoms, 7×7×7 k-mesh, spin-polarised): from 6 s to 9 s (both of those: bands at 53 k-points) on 16 vCPUs (AMD EPYC), summing to 23 s.", "Together these used 22 vCPU-minutes."]}}